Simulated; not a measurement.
{"formula": "HfZrO4", "space_group": "I4_1/a", "property": "large polarons", "method": {"name": "r²SCAN, by Fröhlich's model and Feynman's solution of it, from the band masses, the Born charges and the vibrations at Γ", "program": "dft", "known_error": "In our tests on six simple semiconductors and halides, the electrons' coupling lay within 20% of the value that follows from measurements in five (listed by Devreese, arXiv:cond-mat/0004497) and was half of it in CuCl (whose measured phonon we took from memory), and holes, edges of d or f bands and compounds of Pb, Bi or Po weren't tested."}, "notes": ["Spin–orbit coupling is left out. Where an edge is made of the levels of Hf, other than s levels, it can change that carrier's mass severalfold, and the other values change with the mass.", "Masses are in electron masses, at the polar phonons' energy from each band edge, and α is the Fröhlich coupling. The model leaves out short-range forces, which can trap a carrier whatever its α.", "Here k is in the reciprocal vectors of the cell that is given.", "The remaining notes are on the crystal's structure and ground state.", "The gap in r²SCAN is typically 20 to 30% too narrow, by our tests."], "structure": {"origin_choice": 2, "cell": {"a": 5.076, "c": 10.43}, "sites": [["Hf", "4a", 0, 0.25, 0.125], ["Zr", "4b", 0, 0.25, 0.625], ["O", "16f", 0.2486, -0.0012, 0.7768]], "relaxed_in": "r²SCAN", "starting_structure": "a calculated one from the Materials Project"}, "values": {"electron_frohlich_coupling": 2.86, "electron_polaron_binding_meV": 187, "electron_polaron_mass_m_e": 1.8, "hole_frohlich_coupling": null, "hole_polaron_binding_meV": null, "hole_polaron_mass_m_e": null, "mean_longitudinal_polar_phonon_meV": 63}, "ground_state": {"method": "r²SCAN", "program": "dft", "energy_above_hull_meV_per_atom": 38, "magnetic_order": "none"}, "notes_on_the_results": {"notes": ["ε∞ is 4.90 and ε₀ is 74.2, and 1/ε∞ − 1/ε₀, as a mean over directions, is 0.188. The longitudinal polar modes that screen most lie between 24 and 91 meV. One mean stands for them only roughly.", "Electrons, at Γ: the conductivity mass is 0.92, and α uses ⟨√m⟩² = 0.99. Summed over the polar modes, α is 2.86, and with a mean phonon of 63 meV the length √(ħ/2mω) is 7.8 Å. The polaron is bound by 187 meV, and its mass is 1.8. By direction and band, the masses run from about 0.70 to 2.3 or more, so one mass stands for them only roughly.", "Holes, at the zone-boundary point k = (0, 0, 1): the conductivity mass is 1.6, and α uses ⟨√m⟩² = 1.7, over 2 bands. Summed over the polar modes, α is 3.78, and with a mean phonon of 63 meV the length √(ħ/2mω) is 5.9 Å. The polaron is bound by 251 meV, and its mass is 5.5. With the band's anisotropy, the coupling is taken to add to the polaron's mass as α = 4.78 would in a round band. The bands' mixing, which is left out, would make the polaron heavier. By direction and band, the masses run from about 0.74 to 12 or more, so one mass stands for them only roughly. So heavy a carrier, with so short a length, may really be a small polaron, which this model doesn't describe. None of these numbers for the holes counts as a value, since in r²SCAN another valley at a point near k = (0.45, 0, 0), or a flat stretch of the band, lies within 0.05 eV of their edge, and the model leaves that out."]}, "run_times": {"this_property": ["r²SCAN DFPT Γ-point phonons, permittivity and Born charges with their ground state (12 atoms, 75 k-points, further k-points of its own for the field's response): 21 s on 16 vCPUs (AMD EPYC).", "r²SCAN single point with band energies, 4 runs (12 atoms, 75 k-points): from 6 s (bands at 13 k-points) to 10 s (bands at 49 k-points) on 4 vCPUs (AMD EPYC), summing to 33 s.", "Together these used 7.8 vCPU-minutes."]}}